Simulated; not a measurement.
{"material": "amorphous Hf₀.₆P₀.₄O₂.₂ on Si", "family": "amorphous insulators on silicon, germanium and other cubic channels", "design": {"channel": "Si", "host": "Hf", "guest": "P", "share": 0.4, "nitrogen": 0}, "what": "one periodic stack of amorphous Hf₀.₆P₀.₄O₂.₂ and Si(001), with two interfaces", "formula": "Hf21O93P14Si88", "method": "A stack is periodic, with two abrupt interfaces on Si(001), and has no native oxide, interlayer, hydrogen or fixed charge. The insulator has just enough extra anions to take the electrons of the faces' cut bonds. The insulator was melted and quenched between the faces by the learned potential PET-MAD, with every mass set to 25 u, under restraints that keep the channel whole, its back bonds free of anions, the anions apart and the film unpolarised. Then r²SCAN relaxed it for up to about eight steps at one k-point, with the channel's inner planes held, and lined up the two sides by the potentials at their atoms. The insulator's edges are medians over 6 cells of the glass alone, which PET-MAD quenched and r²SCAN relaxed. They are from PBE0 with 1/ε∞ of exact exchange, in one snapshot of PET-MAD's zero-point and 300 K vibrations. The channel's edges are HSE06's at r²SCAN's lattice, with the valence edge raised as spin–orbit coupling raises r²SCAN's. The code is our DFT code, but for the channel's lattice and spin–orbit shift and the glass's ε∞, which are VASP's.", "check_against_measurements": {"summary": "This method failed its check, against internal photoemission from one group on 12 channels and photoemission from seven groups on silicon. Between channels, a change in the insulator's conduction edge over the channel's valence edge was 0.68 eV off (root mean square), where 0.5 was allowed and predicting no change gives 0.70. A change of insulator was 0.69 eV off for electrons, against 0.64, and 0.87 for holes, against 0.92. Without silica, both were about twice as far off as predicting no change. Against internal photoemission, the conduction edges of insulators other than silica lay 0.5 eV too low on silicon, on average, and 0.5 eV too high on germanium. Barriers for holes were 0.7 eV too high on average, and Al₂O₃'s and HfO₂'s on silicon 0.9 to 2.3 eV too high. Nine of the alloy channels weren't compared, SiGe among them. The channel's gap, which the barrier for electrons subtracts, is unchecked, as are the density, the permittivity and the bonds.", "properties": {}}, "caveats": ["The potential feels no long-range field, and it sets where the ions near the interface end up, and so the interface's dipole. Melting eight pairs again in r²SCAN moved their mean barriers by up to 0.7 eV, and the standard errors leave that out.", "A stack has a gap if r²SCAN gives it over 0.3 eV at its one k-point. The others are averaged in, and the mean is unsound if they are the majority.", "By our own rule, a cell is partly crystallised if its cations' strongest Bragg peak is over half a perfect crystal's. Glassy ones have 0.15 to 0.4 of it, and some lie between.", "The hybrid's gaps of these glasses can miss those of real films by about 2 eV either way. Silica's is 9.9 eV against a measured 8.9 (Afanas'ev and Stesmans, 2000)."], "against_photoemission": "This very pair wasn't compared. In the check's HfO₂ on Si, the insulator's conduction edge over the channel's valence edge is 0.65 eV below the median of 3 series of measurements (whose values span 0.1 eV), and the barrier for holes is 1.12 eV above the median of 6 series of measurements (whose values span 0.6 eV). In the check's Hf₀.₇Si₀.₃O₂ on Si, the insulator's conduction edge over the channel's valence edge is 0.37 eV below the median of 2 series of measurements (whose values span 0.5 eV), and the barrier for holes is 1.20 eV above the median of 2 series of measurements (whose values span 0.6 eV). In the check's Hf₀.₉Si₀.₁O₂ on Si, the insulator's conduction edge over the channel's valence edge is 0.25 eV below one group's measured value, and the barrier for holes is 0.63 eV above one group's measured value. This design may miss by another amount.", "this_stack": {"electron_barrier_ev": 1.633, "hole_barrier_ev": 4.819, "r2scan_gap_at_one_k_point_ev": 0.768}, "mean_of_all_stacks": {"electron_barrier_ev": 2.097, "hole_barrier_ev": 4.358, "percent_with_a_gap": 60.0}, "partly_crystallised": false, "strongest_bragg_peak_of_the_cations": 0.267, "mean_atom_of_the_channel_faces": {"bonds_to_insulator_anions": 2.062, "bonds_to_insulator_cations": 0.0, "bonds_along_the_face": 0.0, "share_with_under_four_bonds": 0.0}, "largest_force_left_ev_angstrom": 0.587, "quench_ps": 13.8, "structure_from_learned_potential": {"lattice_angstrom": [[10.88, 0.0, 0.0], [0.0, 10.88, 0.0], [0.0, 0.0, 34.64]], "sites_fractional": [["Si", 0.0162, 0.0204, 0.3925], ["Si", 0.2332, 0.2161, 0.3956], ["Si", 0.9668, 0.4801, 0.3983], ["Si", 0.2588, 0.7653, 0.3937], ["Si", 0.4693, 0.9669, 0.3915], ["Si", 0.7756, 0.2537, 0.4095], ["Si", 0.519, 0.5223, 0.3912], ["Si", 0.7243, 0.7299, 0.3954], ["Si", 0.1211, 0.372, 0.3597], ["Si", 0.3704, 0.118, 0.3527], ["Si", 0.1219, 0.8765, 0.3531], ["Si", 0.3707, 0.6258, 0.3536], ["Si", 0.6209, 0.3814, 0.3506], ["Si", 0.866, 0.1351, 0.3558], ["Si", 0.6225, 0.8705, 0.354], ["Si", 0.8712, 0.6246, 0.356], ["Si", 0.9985, 0.2526, 0.316], ["Si", 0.2473, 0.9966, 0.313], ["Si", 0.9975, 0.7479, 0.3155], ["Si", 0.2449, 0.4958, 0.3166], ["Si", 0.4985, 0.2474, 0.3149], ["Si", 0.748, 0.0016, 0.3161], ["Si", 0.4976, 0.7483, 0.3139], ["Si", 0.753, 0.5005, 0.3139], ["Si", 0.125, 0.125, 0.2748], ["Si", 0.375, 0.375, 0.2748], ["Si", 0.125, 0.625, 0.2748], ["Si", 0.375, 0.875, 0.2748], ["Si", 0.625, 0.125, 0.2748], ["Si", 0.875, 0.375, 0.2748], ["Si", 0.625, 0.625, 0.2748], ["Si", 0.875, 0.875, 0.2748], ["Si", 0.0, 0.0, 0.2356], ["Si", 0.25, 0.25, 0.2356], ["Si", 0.0, 0.5, 0.2356], ["Si", 0.25, 0.75, 0.2356], ["Si", 0.5, 0.0, 0.2356], ["Si", 0.75, 0.25, 0.2356], ["Si", 0.5, 0.5, 0.2356], ["Si", 0.75, 0.75, 0.2356], ["Si", 0.125, 0.375, 0.1963], ["Si", 0.375, 0.125, 0.1963], ["Si", 0.125, 0.875, 0.1963], ["Si", 0.375, 0.625, 0.1963], ["Si", 0.625, 0.375, 0.1963], ["Si", 0.875, 0.125, 0.1963], ["Si", 0.625, 0.875, 0.1963], ["Si", 0.875, 0.625, 0.1963], ["Si", 0.0, 0.25, 0.157], ["Si", 0.25, 0.0, 0.157], ["Si", 0.0, 0.75, 0.157], ["Si", 0.25, 0.5, 0.157], ["Si", 0.5, 0.25, 0.157], ["Si", 0.75, 0.0, 0.157], ["Si", 0.5, 0.75, 0.157], ["Si", 0.75, 0.5, 0.157], ["Si", 0.125, 0.125, 0.1178], ["Si", 0.375, 0.375, 0.1178], ["Si", 0.125, 0.625, 0.1178], ["Si", 0.375, 0.875, 0.1178], ["Si", 0.625, 0.125, 0.1178], ["Si", 0.875, 0.375, 0.1178], ["Si", 0.625, 0.625, 0.1178], ["Si", 0.875, 0.875, 0.1178], ["Si", 0.9999, 0.0031, 0.079], ["Si", 0.2507, 0.2529, 0.078], ["Si", 0.9978, 0.502, 0.0811], ["Si", 0.262, 0.7406, 0.0802], ["Si", 0.5082, 0.9964, 0.0781], ["Si", 0.7555, 0.2439, 0.0762], ["Si", 0.4995, 0.5032, 0.0761], ["Si", 0.7477, 0.7483, 0.078], ["Si", 0.1288, 0.3932, 0.042], ["Si", 0.3805, 0.1244, 0.0414], ["Si", 0.134, 0.8706, 0.0474], ["Si", 0.3815, 0.6316, 0.0335], ["Si", 0.6322, 0.3799, 0.039], ["Si", 0.8844, 0.1182, 0.0335], ["Si", 0.6379, 0.8762, 0.0357], ["Si", 0.8732, 0.6189, 0.0408], ["Si", 0.994, 0.2851, 0.0033], ["Si", 0.2682, 0.9755, 0.0075], ["Si", 0.0132, 0.7444, 0.01], ["Si", 0.2163, 0.5409, 0.9973], ["Si", 0.5252, 0.2322, 0.0045], ["Si", 0.8035, 0.9475, 0.9942], ["Si", 0.4884, 0.7866, 0.994], ["Si", 0.7778, 0.479, 0.9973], ["O", 0.76, 0.7774, 0.5177], ["O", 0.0034, 0.5555, 0.7017], ["O", 0.8157, 0.2871, 0.5049], ["O", 0.1981, 0.7101, 0.4315], ["Hf", 0.9269, 0.4414, 0.4867], ["O", 0.0922, 0.2639, 0.9696], ["O", 0.2128, 0.993, 0.7123], ["O", 0.7782, 0.5537, 0.4982], ["Hf", 0.3433, 0.1077, 0.6987], ["O", 0.5151, 0.1416, 0.4912], ["O", 0.1199, 0.4505, 0.7526], ["O", 0.5092, 0.5115, 0.7006], ["O", 0.7359, 0.5329, 0.9534], ["O", 0.1189, 0.6829, 0.7503], ["Hf", 0.8718, 0.997, 0.8983], ["O", 0.8433, 0.1321, 0.8462], ["O", 0.386, 0.648, 0.8284], ["P", 0.8972, 0.1912, 0.4841], ["Hf", 0.3705, 0.4552, 0.6687], ["Hf", 0.9538, 0.0306, 0.8023], ["P", 0.3811, 0.5073, 0.5123], ["O", 0.914, 0.0648, 0.5012], ["Hf", 0.1229, 0.8501, 0.8746], ["O", 0.6325, 0.2667, 0.4217], ["P", 0.373, 0.5534, 0.5959], ["O", 0.7935, 0.9195, 0.8138], ["O", 0.3512, 0.0418, 0.6408], ["O", 0.7503, 0.3254, 0.8214], ["O", 0.5369, 0.9069, 0.7786], ["O", 0.0168, 0.9912, 0.8512], ["O", 0.1767, 0.5445, 0.8284], ["O", 0.241, 0.5552, 0.7018], ["O", 0.2022, 0.2731, 0.8082], ["Hf", 0.4787, 0.2919, 0.4546], ["O", 0.3275, 0.173, 0.7549], ["P", 0.5519, 0.0132, 0.4774], ["O", 0.7887, 0.6987, 0.8187], ["O", 0.8824, 0.376, 0.9886], ["O", 0.5177, 0.0204, 0.4329], ["Hf", 0.0784, 0.4091, 0.8077], ["O", 0.4324, 0.914, 0.8689], ["O", 0.57, 0.9699, 0.6233], ["Hf", 0.3978, 0.7897, 0.5341], ["O", 0.3648, 0.8109, 0.7477], ["O", 0.2155, 0.0046, 0.8943], ["Hf", 0.4191, 0.8286, 0.8184], ["O", 0.4649, 0.2844, 0.9644], ["O", 0.8456, 0.6865, 0.738], ["O", 0.4806, 0.0335, 0.9281], ["O", 0.9459, 0.1381, 0.9214], ["O", 0.1463, 0.0651, 0.784], ["O", 0.7714, 0.7863, 0.4347], ["O", 0.8538, 0.3853, 0.4139], ["O", 0.3837, 0.9349, 0.5775], ["P", 0.8923, 0.6579, 0.6955], ["O", 0.3302, 0.4833, 0.8756], ["P", 0.7406, 0.8165, 0.8386], ["O", 0.2419, 0.8629, 0.8118], ["O", 0.4594, 0.6256, 0.5124], ["O", 0.124, 0.1182, 0.4061], ["Hf", 0.1226, 0.1292, 0.9322], ["Hf", 0.6128, 0.1736, 0.9275], ["O", 0.7604, 0.9625, 0.9493], ["O", 0.4722, 0.9136, 0.4972], ["O", 0.1103, 0.6485, 0.9871], ["O", 0.6854, 0.9851, 0.4812], ["Hf", 0.1238, 0.663, 0.4835], ["O", 0.4797, 0.9848, 0.7121], ["O", 0.7812, 0.5787, 0.6823], ["O", 0.3662, 0.8664, 0.4044], ["Hf", 0.86, 0.8925, 0.4737], ["O", 0.3441, 0.1017, 0.8229], ["P", 0.7372, 0.6463, 0.5294], ["O", 0.3196, 0.2421, 0.4328], ["Hf", 0.9586, 0.708, 0.7882], ["Hf", 0.3747, 0.3788, 0.9224], ["O", 0.7165, 0.5276, 0.879], ["Hf", 0.1843, 0.8828, 0.756], ["P", 0.2831, 0.5944, 0.8543], ["O", 0.6797, 0.0474, 0.8897], ["O", 0.2654, 0.5395, 0.6243], ["O", 0.6353, 0.1493, 0.9855], ["O", 0.6483, 0.5371, 0.7754], ["O", 0.7104, 0.3341, 0.9188], ["O", 0.1831, 0.0255, 0.9735], ["O", 0.2726, 0.4775, 0.9591], ["O", 0.9412, 0.225, 0.7911], ["O", 0.9617, 0.3401, 0.8511], ["O", 0.6197, 0.6252, 0.4044], ["Hf", 0.6435, 0.6023, 0.722], ["O", 0.2582, 0.2338, 0.9079], ["O", 0.474, 0.4832, 0.6184], ["P", 0.4917, 0.8717, 0.738], ["O", 0.4639, 0.4549, 0.428], ["O", 0.9384, 0.7609, 0.6731], ["O", 0.2374, 0.7621, 0.5185], ["O", 0.3701, 0.8786, 0.9911], ["O", 0.458, 0.3937, 0.5035], ["O", 0.9559, 0.9524, 0.428], ["P", 0.2576, 0.154, 0.7925], ["P", 0.87, 0.2575, 0.8295], ["O", 0.0135, 0.27, 0.4768], ["O", 0.7764, 0.8262, 0.8813], ["O", 0.9139, 0.8424, 0.9912], ["O", 0.3445, 0.2802, 0.6792], ["O", 0.0352, 0.5346, 0.5169], ["O", 0.5349, 0.4887, 0.9215], ["O", 0.9929, 0.7831, 0.4885], ["O", 0.5762, 0.775, 0.7199], ["O", 0.9997, 0.8853, 0.7679], ["O", 0.8365, 0.1666, 0.443], ["Hf", 0.3706, 0.0955, 0.8827], ["O", 0.4059, 0.6859, 0.5858], ["P", 0.672, 0.4694, 0.9175], ["P", 0.4402, 0.9806, 0.6138], ["P", 0.1261, 0.5608, 0.7254], ["O", 0.2677, 0.52, 0.4886], ["O", 0.0092, 0.5319, 0.4406], ["O", 0.9235, 0.5194, 0.7988], ["O", 0.4855, 0.245, 0.8903], ["Hf", 0.5822, 0.8926, 0.906], ["O", 0.5441, 0.7799, 0.9501], ["Hf", 0.7488, 0.5101, 0.8205], ["O", 0.3409, 0.4849, 0.5569], ["O", 0.0047, 0.879, 0.9151], ["O", 0.602, 0.7992, 0.8433], ["O", 0.2357, 0.6955, 0.881], ["O", 0.0229, 0.7496, 0.8371]]}, "structure_after_r2scan": {"lattice_angstrom": [[10.88, 0.0, 0.0], [0.0, 10.88, 0.0], [0.0, 0.0, 34.64]], "sites_fractional": [["Si", 0.0207, 0.0208, 0.3917], ["Si", 0.237, 0.2159, 0.3945], ["Si", 0.9713, 0.4767, 0.3964], ["Si", 0.2632, 0.7659, 0.3925], ["Si", 0.4747, 0.9634, 0.3904], ["Si", 0.78, 0.25, 0.4086], ["Si", 0.5221, 0.5262, 0.3905], ["Si", 0.727, 0.7312, 0.394], ["Si", 0.125, 0.3712, 0.3595], ["Si", 0.3745, 0.117, 0.3533], ["Si", 0.1241, 0.8754, 0.3524], ["Si", 0.373, 0.6264, 0.3521], ["Si", 0.6158, 0.3878, 0.3482], ["Si", 0.8682, 0.1343, 0.3549], ["Si", 0.6252, 0.8693, 0.3529], ["Si", 0.8746, 0.6247, 0.3564], ["Si", 0.0006, 0.2533, 0.3158], ["Si", 0.2495, 0.9974, 0.313], ["Si", 0.9983, 0.7477, 0.315], ["Si", 0.2458, 0.4957, 0.316], ["Si", 0.4981, 0.2458, 0.3145], ["Si", 0.7489, 0.0016, 0.3154], ["Si", 0.4996, 0.749, 0.313], ["Si", 0.7563, 0.5025, 0.3137], ["Si", 0.125, 0.125, 0.2748], ["Si", 0.375, 0.375, 0.2748], ["Si", 0.125, 0.625, 0.2748], ["Si", 0.375, 0.875, 0.2748], ["Si", 0.625, 0.125, 0.2748], ["Si", 0.875, 0.375, 0.2748], ["Si", 0.625, 0.625, 0.2748], ["Si", 0.875, 0.875, 0.2748], ["Si", 0.0, 0.0, 0.2356], ["Si", 0.25, 0.25, 0.2356], ["Si", 0.0, 0.5, 0.2356], ["Si", 0.25, 0.75, 0.2356], ["Si", 0.5, 0.0, 0.2356], ["Si", 0.75, 0.25, 0.2356], ["Si", 0.5, 0.5, 0.2356], ["Si", 0.75, 0.75, 0.2356], ["Si", 0.125, 0.375, 0.1963], ["Si", 0.375, 0.125, 0.1963], ["Si", 0.125, 0.875, 0.1963], ["Si", 0.375, 0.625, 0.1963], ["Si", 0.625, 0.375, 0.1963], ["Si", 0.875, 0.125, 0.1963], ["Si", 0.625, 0.875, 0.1963], ["Si", 0.875, 0.625, 0.1963], ["Si", 0.0, 0.25, 0.157], ["Si", 0.25, 0.0, 0.157], ["Si", 0.0, 0.75, 0.157], ["Si", 0.25, 0.5, 0.157], ["Si", 0.5, 0.25, 0.157], ["Si", 0.75, 0.0, 0.157], ["Si", 0.5, 0.75, 0.157], ["Si", 0.75, 0.5, 0.157], ["Si", 0.125, 0.125, 0.1178], ["Si", 0.375, 0.375, 0.1178], ["Si", 0.125, 0.625, 0.1178], ["Si", 0.375, 0.875, 0.1178], ["Si", 0.625, 0.125, 0.1178], ["Si", 0.875, 0.375, 0.1178], ["Si", 0.625, 0.625, 0.1178], ["Si", 0.875, 0.875, 0.1178], ["Si", 0.9963, 0.0054, 0.0787], ["Si", 0.2482, 0.255, 0.0782], ["Si", 0.9962, 0.5029, 0.0812], ["Si", 0.2583, 0.7434, 0.0803], ["Si", 0.5049, 0.9994, 0.0782], ["Si", 0.753, 0.2447, 0.0758], ["Si", 0.4968, 0.5042, 0.0768], ["Si", 0.7459, 0.7494, 0.0786], ["Si", 0.1234, 0.3917, 0.0415], ["Si", 0.3744, 0.1255, 0.0409], ["Si", 0.1288, 0.8724, 0.0475], ["Si", 0.3739, 0.6285, 0.0343], ["Si", 0.6266, 0.3812, 0.0391], ["Si", 0.8784, 0.1178, 0.0321], ["Si", 0.6315, 0.8745, 0.0366], ["Si", 0.8696, 0.6205, 0.0414], ["Si", 0.9849, 0.2878, 0.0032], ["Si", 0.2613, 0.9768, 0.0075], ["Si", 0.009, 0.7452, 0.0104], ["Si", 0.208, 0.5417, 0.9981], ["Si", 0.5172, 0.2358, 0.0046], ["Si", 0.7962, 0.9412, 0.9949], ["Si", 0.4775, 0.7842, 0.9978], ["Si", 0.7723, 0.4819, 0.9987], ["O", 0.7716, 0.7693, 0.5168], ["O", 0.9717, 0.5464, 0.7019], ["O", 0.8271, 0.2814, 0.5061], ["O", 0.2039, 0.7043, 0.4297], ["Hf", 0.9314, 0.4365, 0.4847], ["O", 0.0779, 0.2679, 0.9674], ["O", 0.1866, 0.0087, 0.708], ["O", 0.7789, 0.5469, 0.4952], ["Hf", 0.3244, 0.1122, 0.6954], ["O", 0.5202, 0.1391, 0.487], ["O", 0.0988, 0.4455, 0.7515], ["O", 0.4837, 0.52, 0.7037], ["O", 0.7265, 0.5417, 0.9551], ["O", 0.0975, 0.6769, 0.7467], ["Hf", 0.8548, 0.9934, 0.8973], ["O", 0.828, 0.129, 0.8448], ["O", 0.3706, 0.6471, 0.8238], ["P", 0.9045, 0.1871, 0.4833], ["Hf", 0.3545, 0.4611, 0.6684], ["Hf", 0.939, 0.0296, 0.8], ["P", 0.3927, 0.5072, 0.5119], ["O", 0.9255, 0.0609, 0.4998], ["Hf", 0.1056, 0.8491, 0.8752], ["O", 0.6357, 0.2671, 0.4193], ["P", 0.3763, 0.5583, 0.5955], ["O", 0.7738, 0.9206, 0.8079], ["O", 0.3416, 0.0519, 0.6367], ["O", 0.7411, 0.3315, 0.824], ["O", 0.4721, 0.9159, 0.7733], ["O", 0.996, 0.9817, 0.8489], ["O", 0.1653, 0.5382, 0.8287], ["O", 0.2066, 0.5454, 0.6966], ["O", 0.1913, 0.2722, 0.8055], ["Hf", 0.4831, 0.2942, 0.453], ["O", 0.3166, 0.1654, 0.7536], ["P", 0.5611, 0.0094, 0.4761], ["O", 0.7926, 0.7023, 0.8229], ["O", 0.8745, 0.3789, 0.9873], ["O", 0.5407, 0.0045, 0.4311], ["Hf", 0.065, 0.4056, 0.8076], ["O", 0.4478, 0.9201, 0.8691], ["O", 0.5567, 0.9668, 0.6199], ["Hf", 0.4001, 0.7912, 0.5323], ["O", 0.3306, 0.8078, 0.728], ["O", 0.2027, 0.0031, 0.8917], ["Hf", 0.4044, 0.8326, 0.8211], ["O", 0.453, 0.2898, 0.9643], ["O", 0.823, 0.6845, 0.7392], ["O", 0.4638, 0.0466, 0.9301], ["O", 0.9403, 0.1243, 0.9203], ["O", 0.1301, 0.0654, 0.7822], ["O", 0.774, 0.7895, 0.4334], ["O", 0.858, 0.382, 0.4125], ["O", 0.371, 0.9383, 0.574], ["P", 0.8667, 0.6558, 0.6966], ["O", 0.3248, 0.4894, 0.8749], ["P", 0.7146, 0.8189, 0.832], ["O", 0.2363, 0.8616, 0.8015], ["O", 0.4686, 0.6269, 0.5119], ["O", 0.1277, 0.1182, 0.4052], ["Hf", 0.1159, 0.1332, 0.9328], ["Hf", 0.598, 0.1956, 0.9276], ["O", 0.7466, 0.9409, 0.9492], ["O", 0.4774, 0.9125, 0.4956], ["O", 0.1042, 0.6499, 0.9867], ["O", 0.6933, 0.9831, 0.484], ["Hf", 0.1292, 0.6569, 0.4812], ["O", 0.4615, 0.9881, 0.7057], ["O", 0.7516, 0.5843, 0.6827], ["O", 0.3683, 0.8676, 0.4044], ["Hf", 0.8661, 0.8889, 0.4727], ["O", 0.3268, 0.098, 0.8226], ["P", 0.7473, 0.6379, 0.5278], ["O", 0.3236, 0.2432, 0.4319], ["Hf", 0.949, 0.7074, 0.7876], ["Hf", 0.3618, 0.3846, 0.9226], ["O", 0.7031, 0.5412, 0.8807], ["Hf", 0.1663, 0.8843, 0.7494], ["P", 0.2745, 0.5951, 0.8519], ["O", 0.674, 0.0661, 0.8962], ["O", 0.2619, 0.5453, 0.621], ["O", 0.6271, 0.1554, 0.9838], ["O", 0.6361, 0.5406, 0.7774], ["O", 0.7038, 0.3468, 0.9185], ["O", 0.1785, 0.0249, 0.972], ["O", 0.2597, 0.4807, 0.9583], ["O", 0.9246, 0.2266, 0.7905], ["O", 0.955, 0.3318, 0.8517], ["O", 0.6224, 0.6274, 0.4044], ["Hf", 0.6207, 0.6083, 0.7247], ["O", 0.2492, 0.2352, 0.9072], ["O", 0.472, 0.4918, 0.6211], ["P", 0.4556, 0.8731, 0.7314], ["O", 0.4662, 0.456, 0.4267], ["O", 0.9196, 0.7577, 0.6751], ["O", 0.2431, 0.7586, 0.5155], ["O", 0.3626, 0.8793, 0.9913], ["O", 0.4702, 0.3945, 0.5025], ["O", 0.96, 0.9531, 0.4271], ["P", 0.2444, 0.1502, 0.7909], ["P", 0.8576, 0.2564, 0.83], ["O", 0.0188, 0.2661, 0.4736], ["O", 0.7219, 0.8447, 0.8754], ["O", 0.9123, 0.8438, 0.9902], ["O", 0.3298, 0.287, 0.6777], ["O", 0.0387, 0.5288, 0.5149], ["O", 0.524, 0.4932, 0.9234], ["O", 1.0, 0.7775, 0.4855], ["O", 0.5585, 0.7815, 0.7214], ["O", 0.9839, 0.8841, 0.7658], ["O", 0.8348, 0.1643, 0.4436], ["Hf", 0.3616, 0.098, 0.8824], ["O", 0.4086, 0.6901, 0.5849], ["P", 0.6619, 0.4814, 0.9192], ["P", 0.4278, 0.9839, 0.6104], ["P", 0.0991, 0.5531, 0.7232], ["O", 0.277, 0.5166, 0.4891], ["O", 0.0148, 0.528, 0.439], ["O", 0.9112, 0.5189, 0.8002], ["O", 0.471, 0.2514, 0.8879], ["Hf", 0.5758, 0.9084, 0.9166], ["O", 0.5322, 0.7767, 0.9533], ["Hf", 0.7364, 0.517, 0.8225], ["O", 0.3566, 0.4837, 0.557], ["O", 0.9752, 0.8576, 0.9113], ["O", 0.5864, 0.7776, 0.8232], ["O", 0.2331, 0.7039, 0.8771], ["O", 0.0301, 0.7472, 0.8333]]}, "definitions": "The barrier for holes is the channel's valence edge less the insulator's, and that for electrons is the insulator's conduction edge less the channel's. By our own rule, the glass's valence edge passes over one filled level for every 20 anions, which in oxides usually puts it 0.2 to 0.7 eV under the highest, and with nitrogen can put it further. Its conduction edge passes over up to as many empty levels that are spread over fewer than ten atoms.", "run_times": ["r²SCAN and HSE06 on the channel's crystal in our DFT code (8 atoms): 26 s on 16 vCPUs (Intel Xeon).", "melt, quench and vibrations of the glass with PET-MAD, 6 runs (96 atoms): 1,953 to 2,842 s each on 4 vCPUs (AMD EPYC).", "r²SCAN relaxation of the glass in our DFT code, 6 runs (96 atoms): 174 to 412 s each on 16 vCPUs (AMD EPYC, Intel Xeon).", "levels of the glass in our DFT code, once with HSE06 and twice with dielectric-dependent PBE0, 6 runs (96 atoms): 383 to 641 s each on 16 vCPUs (AMD EPYC, Intel Xeon).", "melt and quench of the insulator on the channel with PET-MAD, 10 runs (216 atoms): 699 to 1,502 s each on 16 vCPUs (AMD EPYC, Intel Xeon).", "r²SCAN relaxation of the stack in our DFT code, 10 runs (216 atoms): 139 to 702 s each on 16 vCPUs (AMD EPYC, Intel Xeon)."]}